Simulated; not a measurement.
{"formula": "BaLa2(Te3O8)(TeO3)2", "space_group": "C2/c", "property": "band gap", "method": {"name": "HSE06, without phonons or spin–orbit coupling, but for the values that name the coupling", "program": "dft"}, "notes": ["HSE06's band edges were sought on its k-mesh, at points where the ground state's bands lie at or near their edges, and where its own levels pointed to a narrower gap. So a place that symmetry doesn't fix is usually taken from those bands, and is only rough.", "The change that spin–orbit coupling makes to the gap is from HSE06 made self-consistent with it.", "Coordinates of k are in the reciprocal axes of the conventional cell."], "values": {"band_gap_eV": 4.51, "gap_type": "indirect", "valence_top_at": "Γ", "conduction_bottom_at": "near k = (0.05, 0.49, −0.04)", "least_direct_gap_eV": 4.75, "least_direct_gap_at": "near k = (0, 0.13, 0)", "band_gap_with_spin_orbit_eV": 4.48, "least_direct_gap_with_spin_orbit_eV": 4.72}, "structure": {"cell": {"a": 19.132, "b": 6.056, "c": 13.326, "beta": 107.97}, "sites": [["Ba", "4c", 0.25, 0.25, 0], ["La", "8f", 0.1746, 0.2251, 0.6692], ["Te", "4e", 0, 0.7063, 0.25], ["Te", "8f", 0.0541, 0.2521, 0.03], ["Te", "8f", 0.1423, 0.2455, 0.3397], ["O", "8f", 0.0599, 0.0987, 0.7071], ["O", "8f", 0.0647, 0.4639, 0.587], ["O", "8f", 0.0819, 0.2891, 0.9052], ["O", "8f", 0.1489, 0.1621, 0.1087], ["O", "8f", 0.1683, 0.2405, 0.4857], ["O", "8f", 0.2015, 0.4836, 0.3202], ["O", "8f", 0.2118, 0.0307, 0.3291]], "relaxed_in": "r²SCAN", "starting_structure": "a calculated one from the Materials Project"}, "ground_state": {"method": "r²SCAN", "program": "dft", "energy_above_hull_meV_per_atom": 0, "band_gap_eV": 3.71, "band_gap_with_spin_orbit_eV": 3.68, "magnetic_order": "none"}, "notes_on_the_results": {"on_the_method": {"known_error": "In our tests on crystals other than halides to which it gave 4 to 6 eV, HSE06 missed 14 measured band gaps by 0.4 eV on average, nearly always too narrow, and 28 edges of absorption by as much, either way."}}, "run_times": {"this_property": ["HSE06 single point with band energies, 2 runs (44 atoms, 9 k-points): 60 s (bands at 2 k-points) and 96 s (bands at 8 k-points) on 16 vCPUs (AMD EPYC).", "HSE06+SOC single point with band energies (44 atoms, 9 k-points, bands at 2 k-points): 6.8 min on 32 vCPUs (Intel Xeon).", "Together these used 4.3 vCPU-hours."]}}